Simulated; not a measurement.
{"formula": "Ga2UCl6", "space_group": "P2_1/c", "property": "band gap", "method": {"name": "HSE06, without phonons or spin–orbit coupling", "program": "dft", "known_error": "We have no test on such magnets, and in our tests on four magnetic dioxides of actinides HSE06 missed the measured gap by 0.3 eV on average."}, "notes": ["The least direct gap is taken within one spin.", "Spin–orbit coupling, which is left out, splits the 5f bands of uranium, and may change this gap markedly.", "Coordinates of k are in the reciprocal axes of the conventional cell.", "The remaining notes are on the crystal's structure and ground state.", "The ground state's moments on uranium are the spins alone, without the orbital moments that spin–orbit coupling brings. The real moments on uranium, and their order, may be quite different, or they may vanish.", "r²SCAN+U can choose the wrong magnetic order, or give one to a crystal that really has none."], "caution": "The crystal's structure or ground state is in some doubt; see the notes after the results.", "structure": {"cell": {"a": 7.139, "b": 7.883, "c": 11.807, "beta": 122.04}, "sites": [["Ga", "4e", 0.3186, 0.1052, 0.7926], ["U", "2a", 0, 0, 0], ["Cl", "4e", 0.1065, 0.0454, 0.2471], ["Cl", "4e", 0.2404, 0.7747, 0.5718], ["Cl", "4e", 0.3601, 0.1657, 0.0401]], "relaxed_in": "r²SCAN+U (U = 1 eV on uranium)", "starting_structure": "a calculated one from the Alexandria database"}, "values": {"band_gap_eV": 3.11, "gap_type": "indirect, but nearly direct", "valence_top_at": "zone-boundary point k = (0.5, 0, 0)", "conduction_bottom_at": "zone-boundary point k = (0.5, 0.5, 0)", "least_direct_gap_eV": 3.12, "least_direct_gap_at": "zone-boundary point k = (0.5, 0, 0)", "band_gap_with_spin_orbit_eV": null, "sizes_of_the_largest_moments_within_atomic_spheres_μB": {"U": 1.87}}, "ground_state": {"method": "r²SCAN+U", "program": "dft", "energy_above_hull_meV_per_atom": 131, "band_gap_eV": 1.75, "band_gap_with_spin_orbit_eV": 1.64, "magnetic_order": "ferromagnetic", "kind_of_order_is_decided_in_this_method": false}, "notes_on_the_results": {"notes": ["Both edges belong to the majority spin.", "HSE06 with spin–orbit coupling isn't set up here for magnets. The change that the coupling makes in r²SCAN+U would leave a gap of 3.00 eV, but what it does to this partly filled shell there needn't hold in HSE06.", "The remaining notes are on the crystal's structure and ground state.", "The crystal's relaxation moved far from the starting structure.", "The magnetic order is undecided, since the lowest states are too close to rank with confidence.", "The gap depends on the order: in r²SCAN+U and on the same k-points, another state, with opposed spins and no net moment, has a gap that is 0.06 eV wider."]}, "run_times": {"this_property": ["HSE06 single point with band energies, 2 runs (18 atoms, 12 k-points, bands at 6 k-points, spin-polarised): 20 min each on 16 vCPUs (Intel Xeon).", "PBEsol+U single point, 2 runs (18 atoms, 4 k-points, spin-polarised): 21 s to 2.9 min each on 4 vCPUs (Intel Xeon).", "PBEsol+U search for the lowest filling of the orbitals (18 atoms, 4 k-points, spin-polarised, light settings): 4.6 min on 4 vCPUs (Intel Xeon).", "Together these used 11 vCPU-hours."]}}